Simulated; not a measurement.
{"material": "monolayer WSSe (Se side down) on TiC(100)", "family": "contacts to monolayer semiconductors", "design": {"channel": "Se-down-WSSe", "contact": "TiC", "face": null}, "system": "monolayer WSSe (Se side down) on TiC(100)", "channel": "WSSe (Se side down)", "contact": "TiC", "contact_structure": "rock salt", "contact_face": "(100)", "method": "One unstrained sheet on a slab of the contact, relaxed in r²SCAN+rVV10 by our DFT code, with 0.1 eV of Gaussian smearing, from a structure that the learned potential PET-MAD had chosen and relaxed. The free sheet's HSE06 band edges, with spin–orbit shifts from r²SCAN in VASP, are placed by the electrostatic potential at the sheet's innermost atoms. The values are the cells' weighted mean.", "check_against_measurements": {"summary": "Against published spectra of 18 monolayers on clean conductors (such as those of Bruix et al.), hole barriers were 0.20 eV off (root mean square, and 0.64 at worst), and the change from one channel to another 0.13 eV off, while three monolayer transistors' electron barriers (Xing et al. and Liu et al.) were 0.16 to 0.63 eV under the calculated ones. The change from one contact to another is much less sure: in those spectra it was 0.23 eV off, no better than predicting no change (0.20), and in devices, mostly of thicker flakes that were calculated as one sheet, it was 0.34 eV off against 0.42, a gain that rests on one laboratory's series, with only 5 of 14 large calculated changes measured at half their size or more. One more measured contact gave no result, as its relaxation didn't settle. A later comparison, with one spectrum each of MoSSe, WSSe, PtTe₂, phosphorene, arsenene and PbI₂ (such as that of Sakano et al.), was worse: their hole barriers were 0.38 eV off (0.73 for phosphorene), and a change of channel 0.41 eV, against 0.73 for predicting none. Beyond those, only the dichalcogenides of Mo and W, PtSe₂, InSe and GaSe were compared. The other properties, the metallic compounds and most of the other contacts weren't.", "properties": {"electron barrier": {"bar": "missed, with an error of 0.23 eV in a change of contact in spectra, against 0.20 for predicting no change, though it met the bar in devices and, over all the spectra, for a change of channel", "least_change_taken_as_resolved": "0.45 eV"}, "hole barrier": {"bar": "missed, with an error of 0.23 eV in a change of contact in spectra, against 0.20 for predicting no change, though it met the bar in devices and, over all the spectra, for a change of channel", "least_change_taken_as_resolved": "0.45 eV"}}, "failed": {"a barrier's change between two contacts, against spectra": "an error in a change of 0.23 eV, against a bar of 0.40 and 0.20 for predicting no change, though it beat that against devices"}}, "limits": "This is an ideal, clean and static contact to an undoped sheet, unlike a metal that is evaporated straight onto one. The free sheet's edges are moved rigidly, which leaves out the contact's screening of the gap and the mixing of their states. Barriers read from transistors can be far lower. Only pure Fe, Co and Ni have spin, and no charge density wave is looked for, though a contact's free top layer can relax into one. The sheet can shift one thin slab's work function by up to about 0.3 eV.", "notes": ["its edges are moved with the potential at its middle, so once carriers enter a band that lies on one side, the barriers can be off by about 0.3 eV"], "definitions": "The electron barrier is the sheet's conduction edge less the Fermi level, and the hole barrier the Fermi level less its valence edge. The spacing is between the two facing planes of atoms. The work of separation parts the two without letting either relax.", "free_sheet": {"structure": "Janus 2H", "lattice_A": [3.233, 3.233], "ionisation_energy_eV": 5.216, "electron_affinity_eV": 3.286}, "values": {"electron_barrier_eV": 1.195, "hole_barrier_eV": 0.735, "work_function_of_slab_underside_eV": 4.682, "vacuum_level_change_on_adding_sheet_eV": 0.527, "rigid_work_of_separation_J_per_m2": 0.424, "spacing_between_outer_planes_A": 3.276}, "cells": [{"contact_thickness": "5 planes", "contact_strains": [0.0391, -0.0001], "area_A2": 135.78, "weight": 0.5, "values": {"electron_barrier_eV": 1.228, "hole_barrier_eV": 0.702, "work_function_of_slab_underside_eV": 4.712, "vacuum_level_change_on_adding_sheet_eV": 0.529, "rigid_work_of_separation_J_per_m2": 0.425, "spacing_between_outer_planes_A": 3.276}, "largest_force_eV_per_A": 0.003, "structure_from_learned_potential": {"cell_A": [[-4.849, -8.4, 0.0], [11.315, -8.4, 0.0], [0.0, 0.0, 29.032]], "symbols": ["W", "S", "Se", "W", "S", "Se", "W", "S", "Se", "W", "S", "Se", "W", "S", "Se", "W", "S", "Se", "W", "S", "Se", "W", "S", "Se", "W", "S", "Se", "W", "S", "Se", "W", "S", "Se", "W", "S", "Se", "W", "S", "Se", "W", "S", "Se", "W", "S", "Se", "Ti", "Ti", "Ti", "Ti", "Ti", "Ti", "Ti", "Ti", "Ti", "Ti", "Ti", "Ti", "Ti", "Ti", "C", "C", "C", "C", "C", "C", "C", "C", "C", "C", "C", "C", "C", "C", "Ti", "Ti", "Ti", "Ti", "Ti", "Ti", "Ti", "Ti", "Ti", "Ti", "Ti", "Ti", "Ti", "Ti", "C", "C", "C", "C", "C", "C", "C", "C", "C", "C", "C", "C", "C", "C", "Ti", "Ti", "Ti", "Ti", "Ti", "Ti", "Ti", "Ti", "Ti", "Ti", "Ti", "Ti", "Ti", "Ti", "C", "C", "C", "C", "C", "C", "C", "C", "C", "C", "C", "C", "C", "C", "Ti", "Ti", "Ti", "Ti", "Ti", "Ti", "Ti", "Ti", "Ti", "Ti", "Ti", "Ti", "Ti", "Ti", "C", "C", "C", "C", "C", "C", "C", "C", "C", "C", "C", "C", "C", "C", "Ti", "Ti", "Ti", "Ti", "Ti", "Ti", "Ti", "Ti", "Ti", "Ti", "Ti", "Ti", "Ti", "Ti", "C", "C", "C", "C", "C", "C", "C", "C", "C", "C", "C", "C", "C", "C"], "positions_A": [[1.34, -19.6, 20.505], [1.326, -17.725, 22.032], [1.363, -17.751, 18.823], [-0.275, -16.807, 20.464], [-0.292, -14.917, 21.958], [-0.233, -14.978, 18.725], [-1.876, -13.994, 20.376], [-1.884, -12.131, 21.918], [-1.902, -12.112, 18.679], [6.222, -22.368, 20.39], [6.233, -20.524, 21.956], [6.174, -20.465, 18.722], [4.589, -19.572, 20.476], [4.605, -17.719, 22.031], [4.58, -17.689, 18.822], [2.965, -16.792, 20.518], [2.948, -14.912, 22.02], [2.994, -14.956, 18.796], [1.344, -14.009, 20.438], [1.31, -12.132, 21.958], [1.345, -12.16, 18.72], [-0.278, -11.198, 20.39], [-0.262, -9.328, 21.936], [-0.267, -9.323, 18.721], [7.818, -19.571, 20.405], [7.854, -17.721, 21.971], [7.806, -17.675, 18.756], [6.216, -16.766, 20.489], [6.229, -14.907, 22.019], [6.212, -14.899, 18.795], [4.587, -13.996, 20.494], [4.553, -12.127, 22.02], [4.581, -12.143, 18.794], [2.945, -11.214, 20.45], [2.934, -9.331, 21.972], [2.982, -9.367, 18.758], [1.352, -8.392, 20.405], [1.364, -6.514, 21.918], [1.37, -6.534, 18.683], [9.448, -16.765, 20.419], [9.481, -14.908, 21.957], [9.44, -14.885, 18.725], [7.838, -13.97, 20.464], [7.834, -12.123, 22.019], [7.802, -12.084, 18.795], [-1.728, -9.006, 15.526], [-1.164, -6.006, 15.534], [-0.57, -3.011, 15.538], [0.003, -0.005, 15.525], [1.39, -9.597, 15.526], [1.955, -6.596, 15.543], [2.55, -3.604, 15.546], [3.93, -13.193, 15.528], [4.508, -10.194, 15.525], [5.077, -7.189, 15.537], [5.668, -4.194, 15.54], [7.04, -13.803, 15.528], [7.626, -10.804, 15.527], [8.2, -7.795, 15.529], [9.468, -9.612, 15.59], [5.176, -15.0, 15.594], [5.785, -11.994, 15.595], [6.354, -8.982, 15.592], [1.269, -1.818, 15.59], [-3.02, -7.211, 15.595], [8.899, -12.614, 15.598], [3.809, -5.387, 15.598], [-0.456, -10.8, 15.593], [0.106, -7.795, 15.597], [0.695, -4.806, 15.6], [6.916, -5.98, 15.595], [2.667, -11.383, 15.595], [3.234, -8.376, 15.595], [1.27, -1.8, 13.451], [-3.002, -7.2, 13.451], [8.891, -12.599, 13.451], [9.468, -9.6, 13.451], [-0.462, -10.799, 13.451], [0.116, -7.8, 13.451], [0.693, -4.8, 13.451], [6.928, -6.0, 13.451], [2.656, -11.399, 13.451], [3.233, -8.4, 13.451], [3.81, -5.4, 13.451], [5.196, -14.999, 13.451], [5.773, -11.999, 13.451], [6.35, -9.0, 13.451], [7.621, -10.799, 13.469], [8.198, -7.8, 13.469], [3.926, -13.199, 13.469], [4.503, -10.2, 13.469], [-0.577, -3.0, 13.469], [11.316, -8.4, 13.469], [7.043, -13.799, 13.469], [1.963, -6.6, 13.469], [2.54, -3.6, 13.469], [-1.732, -9.0, 13.469], [-1.155, -6.0, 13.469], [5.08, -7.2, 13.469], [5.658, -4.2, 13.469], [1.386, -9.6, 13.469], [-0.577, -3.0, 11.306], [-4.85, -8.4, 11.306], [7.043, -13.799, 11.306], [7.621, -10.799, 11.306], [2.54, -3.6, 11.306], [-1.732, -9.0, 11.306], [-1.155, -6.0, 11.306], [5.08, -7.2, 11.306], [5.658, -4.2, 11.306], [1.386, -9.6, 11.306], [1.963, -6.6, 11.306], [8.198, -7.8, 11.306], [3.926, -13.199, 11.306], [4.503, -10.2, 11.306], [5.773, -11.999, 11.306], [6.35, -9.0, 11.306], [6.928, -6.0, 11.306], [2.656, -11.399, 11.306], [8.891, -12.599, 11.306], [9.468, -9.6, 11.306], [5.196, -14.999, 11.306], [0.116, -7.8, 11.306], [0.693, -4.8, 11.306], [1.27, -1.8, 11.306], [-3.002, -7.2, 11.306], [3.233, -8.4, 11.306], [3.81, -5.4, 11.306], [-0.462, -10.799, 11.306], [8.891, -12.599, 9.165], [9.468, -9.6, 9.165], [5.196, -14.999, 9.165], [5.773, -11.999, 9.165], [0.693, -4.8, 9.165], [1.27, -1.8, 9.165], [-3.002, -7.2, 9.165], [3.233, -8.4, 9.165], [3.81, -5.4, 9.165], [-0.462, -10.799, 9.165], [0.116, -7.8, 9.165], [6.35, -9.0, 9.165], [6.928, -6.0, 9.165], [2.656, -11.399, 9.165], [3.926, -13.199, 9.157], [4.503, -10.2, 9.157], [5.08, -7.2, 9.157], [5.658, -4.2, 9.157], [7.043, -13.799, 9.157], [7.621, -10.799, 9.157], [8.198, -7.8, 9.157], [-1.732, -9.0, 9.157], [-1.155, -6.0, 9.157], [-0.577, -3.0, 9.157], [11.316, -8.4, 9.157], [1.386, -9.6, 9.157], [1.963, -6.6, 9.157], [2.54, -3.6, 9.157], [7.043, -13.799, 7.093], [7.621, -10.799, 7.093], [8.198, -7.8, 7.093], [3.926, -13.199, 7.093], [-1.155, -6.0, 7.093], [-0.577, -3.0, 7.093], [11.316, -8.4, 7.093], [1.386, -9.6, 7.093], [1.963, -6.6, 7.093], [2.54, -3.6, 7.093], [-1.732, -9.0, 7.093], [4.503, -10.2, 7.093], [5.08, -7.2, 7.093], [5.658, -4.2, 7.093], [6.928, -6.0, 7.0], [2.656, -11.399, 7.0], [3.233, -8.4, 7.0], [3.81, -5.4, 7.0], [5.196, -14.999, 7.0], [5.773, -11.999, 7.0], [6.35, -9.0, 7.0], [1.27, -1.8, 7.0], [-3.002, -7.2, 7.0], [8.891, -12.599, 7.0], [9.468, -9.6, 7.0], [-0.462, -10.799, 7.0], [0.116, -7.8, 7.0], [0.693, -4.8, 7.0]]}, "structure_after_dft": {"cell_A": [[-4.849, -8.4, 0.0], [11.315, -8.4, 0.0], [0.0, 0.0, 29.032]], "symbols": ["W", "S", "Se", "W", "S", "Se", "W", "S", "Se", "W", "S", "Se", "W", "S", "Se", "W", "S", "Se", "W", "S", "Se", "W", "S", "Se", "W", "S", "Se", "W", "S", "Se", "W", "S", "Se", "W", "S", "Se", "W", "S", "Se", "W", "S", "Se", "W", "S", "Se", "Ti", "Ti", "Ti", "Ti", "Ti", "Ti", "Ti", "Ti", "Ti", "Ti", "Ti", "Ti", "Ti", "Ti", "C", "C", "C", "C", "C", "C", "C", "C", "C", "C", "C", "C", "C", "C", "Ti", "Ti", "Ti", "Ti", "Ti", "Ti", "Ti", "Ti", "Ti", "Ti", "Ti", "Ti", "Ti", "Ti", "C", "C", "C", "C", "C", "C", "C", "C", "C", "C", "C", "C", "C", "C", "Ti", "Ti", "Ti", "Ti", "Ti", "Ti", "Ti", "Ti", "Ti", "Ti", "Ti", "Ti", "Ti", "Ti", "C", "C", "C", "C", "C", "C", "C", "C", "C", "C", "C", "C", "C", "C", "Ti", "Ti", "Ti", "Ti", "Ti", "Ti", "Ti", "Ti", "Ti", "Ti", "Ti", "Ti", "Ti", "Ti", "C", "C", "C", "C", "C", "C", "C", "C", "C", "C", "C", "C", "C", "C", "Ti", "Ti", "Ti", "Ti", "Ti", "Ti", "Ti", "Ti", "Ti", "Ti", "Ti", "Ti", "Ti", "Ti", "C", "C", "C", "C", "C", "C", "C", "C", "C", "C", "C", "C", "C", "C"], "positions_A": [[1.34, -19.595, 20.564], [1.326, -17.723, 22.09], [1.362, -17.744, 18.868], [-0.272, -16.802, 20.525], [-0.283, -14.915, 22.022], [-0.233, -14.962, 18.786], [-1.87, -13.989, 20.454], [-1.879, -12.126, 21.991], [-1.899, -12.107, 18.752], [6.223, -22.369, 20.471], [6.23, -20.523, 22.028], [6.178, -20.472, 18.793], [4.586, -19.575, 20.547], [4.598, -17.719, 22.096], [4.578, -17.701, 18.876], [2.965, -16.794, 20.576], [2.952, -14.911, 22.078], [2.994, -14.954, 18.849], [1.35, -14.002, 20.505], [1.318, -12.125, 22.02], [1.348, -12.148, 18.782], [-0.274, -11.189, 20.464], [-0.257, -9.324, 22.005], [-0.27, -9.313, 18.776], [7.819, -19.57, 20.484], [7.851, -17.719, 22.042], [7.8, -17.682, 18.818], [6.21, -16.773, 20.557], [6.224, -14.908, 22.082], [6.211, -14.908, 18.856], [4.587, -13.993, 20.556], [4.554, -12.122, 22.075], [4.584, -12.142, 18.843], [2.95, -11.203, 20.512], [2.94, -9.326, 22.034], [2.981, -9.351, 18.806], [1.355, -8.388, 20.474], [1.37, -6.515, 21.991], [1.372, -6.523, 18.754], [9.446, -16.77, 20.493], [9.479, -14.909, 22.027], [9.44, -14.888, 18.796], [7.835, -13.972, 20.534], [7.826, -12.12, 22.081], [7.805, -12.093, 18.85], [-1.728, -9.006, 15.489], [-1.168, -6.007, 15.5], [-0.572, -3.012, 15.505], [0.003, -0.006, 15.487], [1.388, -9.598, 15.489], [1.95, -6.598, 15.509], [2.549, -3.605, 15.512], [3.929, -13.192, 15.493], [4.504, -10.194, 15.488], [5.074, -7.188, 15.504], [5.667, -4.193, 15.506], [7.037, -13.802, 15.489], [7.623, -10.803, 15.492], [8.198, -7.793, 15.492], [9.469, -9.605, 15.577], [5.188, -14.998, 15.576], [5.782, -11.996, 15.576], [6.354, -8.991, 15.576], [1.271, -1.811, 15.578], [-3.013, -7.211, 15.576], [8.891, -12.611, 15.578], [3.808, -5.393, 15.584], [-0.455, -10.8, 15.579], [0.11, -7.804, 15.578], [0.689, -4.809, 15.583], [6.924, -5.986, 15.58], [2.667, -11.389, 15.577], [3.235, -8.39, 15.578], [1.27, -1.8, 13.415], [-3.002, -7.2, 13.415], [8.891, -12.599, 13.415], [9.468, -9.6, 13.415], [-0.462, -10.799, 13.415], [0.116, -7.8, 13.415], [0.693, -4.8, 13.415], [6.928, -6.0, 13.415], [2.656, -11.399, 13.415], [3.233, -8.4, 13.415], [3.81, -5.4, 13.415], [5.196, -14.999, 13.415], [5.773, -11.999, 13.415], [6.35, -9.0, 13.415], [7.621, -10.799, 13.439], [8.198, -7.8, 13.439], [3.926, -13.199, 13.439], [4.503, -10.2, 13.439], [-0.577, -3.0, 13.439], [11.316, -8.4, 13.439], [7.043, -13.799, 13.439], [1.963, -6.6, 13.439], [2.54, -3.6, 13.439], [-1.732, -9.0, 13.439], [-1.155, -6.0, 13.439], [5.08, -7.2, 13.439], [5.658, -4.2, 13.439], [1.386, -9.6, 13.439], [-0.577, -3.0, 11.286], [-4.85, -8.4, 11.286], [7.043, -13.799, 11.286], [7.621, -10.799, 11.286], [2.54, -3.6, 11.286], [-1.732, -9.0, 11.286], [-1.155, -6.0, 11.286], [5.08, -7.2, 11.286], [5.658, -4.2, 11.286], [1.386, -9.6, 11.286], [1.963, -6.6, 11.286], [8.198, -7.8, 11.286], [3.926, -13.199, 11.286], [4.503, -10.2, 11.286], [5.773, -11.999, 11.284], [6.35, -9.0, 11.284], [6.928, -6.0, 11.284], [2.656, -11.399, 11.284], [8.891, -12.599, 11.284], [9.468, -9.6, 11.284], [5.196, -14.999, 11.284], [0.116, -7.8, 11.284], [0.693, -4.8, 11.284], [1.27, -1.8, 11.284], [-3.002, -7.2, 11.284], [3.233, -8.4, 11.284], [3.81, -5.4, 11.284], [-0.462, -10.799, 11.284], [8.891, -12.599, 9.156], [9.468, -9.6, 9.156], [5.196, -14.999, 9.156], [5.773, -11.999, 9.156], [0.693, -4.8, 9.156], [1.27, -1.8, 9.156], [-3.002, -7.2, 9.156], [3.233, -8.4, 9.156], [3.81, -5.4, 9.156], [-0.462, -10.799, 9.156], [0.116, -7.8, 9.156], [6.35, -9.0, 9.156], [6.928, -6.0, 9.156], [2.656, -11.399, 9.156], [3.926, -13.199, 9.132], [4.503, -10.2, 9.132], [5.08, -7.2, 9.132], [5.658, -4.2, 9.132], [7.043, -13.799, 9.132], [7.621, -10.799, 9.132], [8.198, -7.8, 9.132], [-1.732, -9.0, 9.132], [-1.155, -6.0, 9.132], [-0.577, -3.0, 9.132], [11.316, -8.4, 9.132], [1.386, -9.6, 9.132], [1.963, -6.6, 9.132], [2.54, -3.6, 9.132], [7.043, -13.799, 7.078], [7.621, -10.799, 7.078], [8.198, -7.8, 7.078], [3.926, -13.199, 7.078], [-1.155, -6.0, 7.078], [-0.577, -3.0, 7.078], [11.316, -8.4, 7.078], [1.386, -9.6, 7.078], [1.963, -6.6, 7.078], [2.54, -3.6, 7.078], [-1.732, -9.0, 7.078], [4.503, -10.2, 7.078], [5.08, -7.2, 7.078], [5.658, -4.2, 7.078], [6.928, -6.0, 6.983], [2.656, -11.399, 6.983], [3.233, -8.4, 6.983], [3.81, -5.4, 6.983], [5.196, -14.999, 6.983], [5.773, -11.999, 6.983], [6.35, -9.0, 6.983], [1.27, -1.8, 6.983], [-3.002, -7.2, 6.983], [8.891, -12.599, 6.983], [9.468, -9.6, 6.983], [-0.462, -10.799, 6.983], [0.116, -7.8, 6.983], [0.693, -4.8, 6.983]]}}, {"contact_thickness": "6 planes", "contact_strains": [0.0391, -0.0001], "area_A2": 135.78, "weight": 0.5, "values": {"electron_barrier_eV": 1.163, "hole_barrier_eV": 0.767, "work_function_of_slab_underside_eV": 4.652, "vacuum_level_change_on_adding_sheet_eV": 0.524, "rigid_work_of_separation_J_per_m2": 0.424, "spacing_between_outer_planes_A": 3.275}, "largest_force_eV_per_A": 0.006, "structure_from_learned_potential": {"cell_A": [[-4.849, -8.4, 0.0], [11.315, -8.4, 0.0], [0.0, 0.0, 31.189]], "symbols": ["W", "S", "Se", "W", "S", "Se", "W", "S", "Se", "W", "S", "Se", "W", "S", "Se", "W", "S", "Se", "W", "S", "Se", "W", "S", "Se", "W", "S", "Se", "W", "S", "Se", "W", "S", "Se", "W", "S", "Se", "W", "S", "Se", "W", "S", "Se", "W", "S", "Se", "Ti", "Ti", "Ti", "Ti", "Ti", "Ti", "Ti", "Ti", "Ti", "Ti", "Ti", "Ti", "Ti", "Ti", "C", "C", "C", "C", "C", "C", "C", "C", "C", "C", "C", "C", "C", "C", "Ti", "Ti", "Ti", "Ti", "Ti", "Ti", "Ti", "Ti", "Ti", "Ti", "Ti", "Ti", "Ti", "Ti", "C", "C", "C", "C", "C", "C", "C", "C", "C", "C", "C", "C", "C", "C", "Ti", "Ti", "Ti", "Ti", "Ti", "Ti", "Ti", "Ti", "Ti", "Ti", "Ti", "Ti", "Ti", "Ti", "C", "C", "C", "C", "C", "C", "C", "C", "C", "C", "C", "C", "C", "C", "Ti", "Ti", "Ti", "Ti", "Ti", "Ti", "Ti", "Ti", "Ti", "Ti", "Ti", "Ti", "Ti", "Ti", "C", "C", "C", "C", "C", "C", "C", "C", "C", "C", "C", "C", "C", "C", "Ti", "Ti", "Ti", "Ti", "Ti", "Ti", "Ti", "Ti", "Ti", "Ti", "Ti", "Ti", "Ti", "Ti", "C", "C", "C", "C", "C", "C", "C", "C", "C", "C", "C", "C", "C", "C", "Ti", "Ti", "Ti", "Ti", "Ti", "Ti", "Ti", "Ti", "Ti", "Ti", "Ti", "Ti", "Ti", "Ti", "C", "C", "C", "C", "C", "C", "C", "C", "C", "C", "C", "C", "C", "C"], "positions_A": [[1.338, -19.599, 22.662], [1.324, -17.725, 24.189], [1.362, -17.751, 20.98], [-0.276, -16.806, 22.62], [-0.294, -14.916, 24.113], [-0.233, -14.977, 20.88], [-1.877, -13.994, 22.53], [-1.887, -12.131, 24.072], [-1.904, -12.112, 20.833], [6.22, -22.369, 22.545], [6.232, -20.526, 24.111], [6.171, -20.465, 20.876], [4.586, -19.573, 22.632], [4.603, -17.72, 24.188], [4.577, -17.689, 20.979], [2.964, -16.792, 22.674], [2.946, -14.911, 24.177], [2.993, -14.956, 20.953], [1.343, -14.008, 22.593], [1.308, -12.131, 24.112], [1.344, -12.159, 20.875], [-0.28, -11.198, 22.544], [-0.263, -9.328, 24.09], [-0.269, -9.323, 20.875], [7.816, -19.572, 22.56], [7.852, -17.723, 24.127], [7.802, -17.675, 20.911], [6.213, -16.767, 22.645], [6.227, -14.908, 24.175], [6.21, -14.9, 20.951], [4.585, -13.996, 22.65], [4.551, -12.126, 24.176], [4.58, -12.143, 20.95], [2.944, -11.213, 22.605], [2.933, -9.33, 24.128], [2.981, -9.367, 20.913], [1.35, -8.392, 22.559], [1.362, -6.514, 24.072], [1.368, -6.534, 20.837], [9.446, -16.766, 22.574], [9.48, -14.909, 24.112], [9.437, -14.886, 20.88], [7.836, -13.971, 22.62], [7.832, -12.124, 24.175], [7.8, -12.085, 20.951], [-1.728, -9.006, 17.68], [-1.164, -6.006, 17.688], [-0.57, -3.01, 17.692], [0.003, -0.005, 17.68], [1.39, -9.597, 17.68], [1.955, -6.596, 17.697], [2.55, -3.604, 17.701], [3.93, -13.193, 17.683], [4.508, -10.194, 17.68], [5.077, -7.189, 17.692], [5.668, -4.194, 17.694], [7.04, -13.803, 17.682], [7.626, -10.803, 17.682], [8.2, -7.795, 17.684], [9.468, -9.612, 17.747], [5.177, -15.0, 17.75], [5.785, -11.994, 17.752], [6.354, -8.982, 17.749], [1.27, -1.818, 17.746], [-3.02, -7.211, 17.751], [8.898, -12.613, 17.754], [3.809, -5.387, 17.753], [-0.456, -10.8, 17.748], [0.106, -7.795, 17.752], [0.695, -4.806, 17.755], [6.917, -5.981, 17.751], [2.667, -11.383, 17.751], [3.234, -8.376, 17.751], [1.27, -1.8, 15.603], [-3.002, -7.2, 15.603], [8.891, -12.599, 15.603], [9.468, -9.6, 15.603], [-0.462, -10.799, 15.603], [0.116, -7.8, 15.603], [0.693, -4.8, 15.603], [6.928, -6.0, 15.603], [2.656, -11.399, 15.603], [3.233, -8.4, 15.603], [3.81, -5.4, 15.603], [5.196, -14.999, 15.603], [5.773, -11.999, 15.603], [6.35, -9.0, 15.603], [7.621, -10.799, 15.625], [8.198, -7.8, 15.625], [3.926, -13.199, 15.625], [4.503, -10.2, 15.625], [-0.577, -3.0, 15.625], [11.316, -8.4, 15.625], [7.043, -13.799, 15.625], [1.963, -6.6, 15.625], [2.54, -3.6, 15.625], [-1.732, -9.0, 15.625], [-1.155, -6.0, 15.625], [5.08, -7.2, 15.625], [5.658, -4.2, 15.625], [1.386, -9.6, 15.625], [-0.577, -3.0, 13.461], [-4.85, -8.4, 13.461], [7.043, -13.799, 13.461], [7.621, -10.799, 13.461], [2.54, -3.6, 13.461], [-1.732, -9.0, 13.461], [-1.155, -6.0, 13.461], [5.08, -7.2, 13.461], [5.658, -4.2, 13.461], [1.386, -9.6, 13.461], [1.963, -6.6, 13.461], [8.198, -7.8, 13.461], [3.926, -13.199, 13.461], [4.503, -10.2, 13.461], [5.773, -11.999, 13.465], [6.35, -9.0, 13.465], [6.928, -6.0, 13.465], [2.656, -11.399, 13.465], [8.891, -12.599, 13.465], [9.468, -9.6, 13.465], [5.196, -14.999, 13.465], [0.116, -7.8, 13.465], [0.693, -4.8, 13.465], [1.27, -1.8, 13.465], [-3.002, -7.2, 13.465], [3.233, -8.4, 13.465], [3.81, -5.4, 13.465], [-0.462, -10.799, 13.465], [8.891, -12.599, 11.308], [9.468, -9.6, 11.308], [5.196, -14.999, 11.308], [5.773, -11.999, 11.308], [0.693, -4.8, 11.308], [1.27, -1.8, 11.308], [-3.002, -7.2, 11.308], [3.233, -8.4, 11.308], [3.81, -5.4, 11.308], [-0.462, -10.799, 11.308], [0.116, -7.8, 11.308], [6.35, -9.0, 11.308], [6.928, -6.0, 11.308], [2.656, -11.399, 11.308], [3.926, -13.199, 11.305], [4.503, -10.2, 11.305], [5.08, -7.2, 11.305], [5.658, -4.2, 11.305], [7.043, -13.799, 11.305], [7.621, -10.799, 11.305], [8.198, -7.8, 11.305], [-1.732, -9.0, 11.305], [-1.155, -6.0, 11.305], [-0.577, -3.0, 11.305], [11.316, -8.4, 11.305], [1.386, -9.6, 11.305], [1.963, -6.6, 11.305], [2.54, -3.6, 11.305], [7.043, -13.799, 9.168], [7.621, -10.799, 9.168], [8.198, -7.8, 9.168], [3.926, -13.199, 9.168], [-1.155, -6.0, 9.168], [-0.577, -3.0, 9.168], [11.316, -8.4, 9.168], [1.386, -9.6, 9.168], [1.963, -6.6, 9.168], [2.54, -3.6, 9.168], [-1.732, -9.0, 9.168], [4.503, -10.2, 9.168], [5.08, -7.2, 9.168], [5.658, -4.2, 9.168], [6.928, -6.0, 9.156], [2.656, -11.399, 9.156], [3.233, -8.4, 9.156], [3.81, -5.4, 9.156], [5.196, -14.999, 9.156], [5.773, -11.999, 9.156], [6.35, -9.0, 9.156], [1.27, -1.8, 9.156], [-3.002, -7.2, 9.156], [8.891, -12.599, 9.156], [9.468, -9.6, 9.156], [-0.462, -10.799, 9.156], [0.116, -7.8, 9.156], [0.693, -4.8, 9.156], [5.196, -14.999, 7.093], [5.773, -11.999, 7.093], [6.35, -9.0, 7.093], [6.928, -6.0, 7.093], [-3.002, -7.2, 7.093], [8.891, -12.599, 7.093], [9.468, -9.6, 7.093], [-0.462, -10.799, 7.093], [0.116, -7.8, 7.093], [0.693, -4.8, 7.093], [1.27, -1.8, 7.093], [2.656, -11.399, 7.093], [3.233, -8.4, 7.093], [3.81, -5.4, 7.093], [5.08, -7.2, 7.0], [5.658, -4.2, 7.0], [1.386, -9.6, 7.0], [1.963, -6.6, 7.0], [8.198, -7.8, 7.0], [3.926, -13.199, 7.0], [4.503, -10.2, 7.0], [-0.577, -3.0, 7.0], [11.316, -8.4, 7.0], [7.043, -13.799, 7.0], [7.621, -10.799, 7.0], [2.54, -3.6, 7.0], [-1.732, -9.0, 7.0], [-1.155, -6.0, 7.0]]}, "structure_after_dft": {"cell_A": [[-4.849, -8.4, 0.0], [11.315, -8.4, 0.0], [0.0, 0.0, 31.189]], "symbols": ["W", "S", "Se", "W", "S", "Se", "W", "S", "Se", "W", "S", "Se", "W", "S", "Se", "W", "S", "Se", "W", "S", "Se", "W", "S", "Se", "W", "S", "Se", "W", "S", "Se", "W", "S", "Se", "W", "S", "Se", "W", "S", "Se", "W", "S", "Se", "W", "S", "Se", "Ti", "Ti", "Ti", "Ti", "Ti", "Ti", "Ti", "Ti", "Ti", "Ti", "Ti", "Ti", "Ti", "Ti", "C", "C", "C", "C", "C", "C", "C", "C", "C", "C", "C", "C", "C", "C", "Ti", "Ti", "Ti", "Ti", "Ti", "Ti", "Ti", "Ti", "Ti", "Ti", "Ti", "Ti", "Ti", "Ti", "C", "C", "C", "C", "C", "C", "C", "C", "C", "C", "C", "C", "C", "C", "Ti", "Ti", "Ti", "Ti", "Ti", "Ti", "Ti", "Ti", "Ti", "Ti", "Ti", "Ti", "Ti", "Ti", "C", "C", "C", "C", "C", "C", "C", "C", "C", "C", "C", "C", "C", "C", "Ti", "Ti", "Ti", "Ti", "Ti", "Ti", "Ti", "Ti", "Ti", "Ti", "Ti", "Ti", "Ti", "Ti", "C", "C", "C", "C", "C", "C", "C", "C", "C", "C", "C", "C", "C", "C", "Ti", "Ti", "Ti", "Ti", "Ti", "Ti", "Ti", "Ti", "Ti", "Ti", "Ti", "Ti", "Ti", "Ti", "C", "C", "C", "C", "C", "C", "C", "C", "C", "C", "C", "C", "C", "C", "Ti", "Ti", "Ti", "Ti", "Ti", "Ti", "Ti", "Ti", "Ti", "Ti", "Ti", "Ti", "Ti", "Ti", "C", "C", "C", "C", "C", "C", "C", "C", "C", "C", "C", "C", "C", "C"], "positions_A": [[1.338, -19.595, 22.712], [1.325, -17.723, 24.238], [1.36, -17.743, 21.016], [-0.273, -16.801, 22.674], [-0.284, -14.915, 24.171], [-0.235, -14.961, 20.935], [-1.872, -13.988, 22.604], [-1.881, -12.126, 24.141], [-1.9, -12.107, 20.902], [6.222, -22.369, 22.621], [6.228, -20.522, 24.178], [6.177, -20.472, 20.942], [4.584, -19.575, 22.695], [4.596, -17.719, 24.244], [4.576, -17.702, 21.024], [2.963, -16.793, 22.724], [2.95, -14.911, 24.226], [2.992, -14.953, 20.997], [1.349, -14.002, 22.654], [1.317, -12.125, 24.168], [1.347, -12.148, 20.931], [-0.276, -11.188, 22.614], [-0.259, -9.324, 24.154], [-0.272, -9.313, 20.925], [7.818, -19.57, 22.634], [7.849, -17.719, 24.192], [7.799, -17.682, 20.967], [6.208, -16.774, 22.705], [6.222, -14.908, 24.23], [6.21, -14.908, 21.004], [4.585, -13.993, 22.704], [4.552, -12.122, 24.223], [4.582, -12.141, 20.991], [2.949, -11.203, 22.661], [2.939, -9.326, 24.183], [2.979, -9.35, 20.955], [1.353, -8.388, 22.624], [1.368, -6.515, 24.14], [1.37, -6.522, 20.904], [9.445, -16.77, 22.642], [9.476, -14.909, 24.176], [9.439, -14.888, 20.946], [7.833, -13.972, 22.683], [7.824, -12.12, 24.229], [7.804, -12.094, 20.998], [-1.728, -9.006, 17.635], [-1.168, -6.007, 17.646], [-0.572, -3.012, 17.652], [0.004, -0.006, 17.634], [1.388, -9.598, 17.636], [1.95, -6.598, 17.655], [2.549, -3.605, 17.659], [3.929, -13.192, 17.639], [4.504, -10.194, 17.635], [5.074, -7.188, 17.651], [5.667, -4.193, 17.652], [7.037, -13.802, 17.636], [7.623, -10.803, 17.639], [8.198, -7.793, 17.639], [9.469, -9.605, 17.73], [5.188, -14.998, 17.728], [5.782, -11.996, 17.728], [6.354, -8.991, 17.73], [1.271, -1.811, 17.731], [-3.012, -7.211, 17.728], [8.891, -12.61, 17.731], [3.808, -5.394, 17.737], [-0.455, -10.8, 17.731], [0.11, -7.804, 17.73], [0.689, -4.808, 17.737], [6.925, -5.987, 17.732], [2.667, -11.389, 17.729], [3.235, -8.391, 17.73], [1.27, -1.8, 15.562], [-3.002, -7.2, 15.562], [8.891, -12.599, 15.562], [9.468, -9.6, 15.562], [-0.462, -10.799, 15.562], [0.116, -7.8, 15.562], [0.693, -4.8, 15.562], [6.928, -6.0, 15.562], [2.656, -11.399, 15.562], [3.233, -8.4, 15.562], [3.81, -5.4, 15.562], [5.196, -14.999, 15.562], [5.773, -11.999, 15.562], [6.35, -9.0, 15.562], [7.621, -10.799, 15.589], [8.198, -7.8, 15.589], [3.926, -13.199, 15.589], [4.503, -10.2, 15.589], [-0.577, -3.0, 15.589], [11.316, -8.4, 15.589], [7.043, -13.799, 15.589], [1.963, -6.6, 15.589], [2.54, -3.6, 15.589], [-1.732, -9.0, 15.589], [-1.155, -6.0, 15.589], [5.08, -7.2, 15.589], [5.658, -4.2, 15.589], [1.386, -9.6, 15.589], [-0.577, -3.0, 13.434], [-4.85, -8.4, 13.434], [7.043, -13.799, 13.434], [7.621, -10.799, 13.434], [2.54, -3.6, 13.434], [-1.732, -9.0, 13.434], [-1.155, -6.0, 13.434], [5.08, -7.2, 13.434], [5.658, -4.2, 13.434], [1.386, -9.6, 13.434], [1.963, -6.6, 13.434], [8.198, -7.8, 13.434], [3.926, -13.199, 13.434], [4.503, -10.2, 13.434], [5.773, -11.999, 13.445], [6.35, -9.0, 13.445], [6.928, -6.0, 13.445], [2.656, -11.399, 13.445], [8.891, -12.599, 13.445], [9.468, -9.6, 13.445], [5.196, -14.999, 13.445], [0.116, -7.8, 13.445], [0.693, -4.8, 13.445], [1.27, -1.8, 13.445], [-3.002, -7.2, 13.445], [3.233, -8.4, 13.445], [3.81, -5.4, 13.445], [-0.462, -10.799, 13.445], [8.891, -12.599, 11.3], [9.468, -9.6, 11.3], [5.196, -14.999, 11.3], [5.773, -11.999, 11.3], [0.693, -4.8, 11.3], [1.27, -1.8, 11.3], [-3.002, -7.2, 11.3], [3.233, -8.4, 11.3], [3.81, -5.4, 11.3], [-0.462, -10.799, 11.3], [0.116, -7.8, 11.3], [6.35, -9.0, 11.3], [6.928, -6.0, 11.3], [2.656, -11.399, 11.3], [3.926, -13.199, 11.287], [4.503, -10.2, 11.287], [5.08, -7.2, 11.287], [5.658, -4.2, 11.287], [7.043, -13.799, 11.287], [7.621, -10.799, 11.287], [8.198, -7.8, 11.287], [-1.732, -9.0, 11.287], [-1.155, -6.0, 11.287], [-0.577, -3.0, 11.287], [11.316, -8.4, 11.287], [1.386, -9.6, 11.287], [1.963, -6.6, 11.287], [2.54, -3.6, 11.287], [7.043, -13.799, 9.172], [7.621, -10.799, 9.172], [8.198, -7.8, 9.172], [3.926, -13.199, 9.172], [-1.155, -6.0, 9.172], [-0.577, -3.0, 9.172], [11.316, -8.4, 9.172], [1.386, -9.6, 9.172], [1.963, -6.6, 9.172], [2.54, -3.6, 9.172], [-1.732, -9.0, 9.172], [4.503, -10.2, 9.172], [5.08, -7.2, 9.172], [5.658, -4.2, 9.172], [6.928, -6.0, 9.145], [2.656, -11.399, 9.145], [3.233, -8.4, 9.145], [3.81, -5.4, 9.145], [5.196, -14.999, 9.145], [5.773, -11.999, 9.145], [6.35, -9.0, 9.145], [1.27, -1.8, 9.145], [-3.002, -7.2, 9.145], [8.891, -12.599, 9.145], [9.468, -9.6, 9.145], [-0.462, -10.799, 9.145], [0.116, -7.8, 9.145], [0.693, -4.8, 9.145], [5.196, -14.999, 7.094], [5.773, -11.999, 7.094], [6.35, -9.0, 7.094], [6.928, -6.0, 7.094], [-3.002, -7.2, 7.094], [8.891, -12.599, 7.094], [9.468, -9.6, 7.094], [-0.462, -10.799, 7.094], [0.116, -7.8, 7.094], [0.693, -4.8, 7.094], [1.27, -1.8, 7.094], [2.656, -11.399, 7.094], [3.233, -8.4, 7.094], [3.81, -5.4, 7.094], [5.08, -7.2, 6.994], [5.658, -4.2, 6.994], [1.386, -9.6, 6.994], [1.963, -6.6, 6.994], [8.198, -7.8, 6.994], [3.926, -13.199, 6.994], [4.503, -10.2, 6.994], [-0.577, -3.0, 6.994], [11.316, -8.4, 6.994], [7.043, -13.799, 6.994], [7.621, -10.799, 6.994], [2.54, -3.6, 6.994], [-1.732, -9.0, 6.994], [-1.155, -6.0, 6.994]]}}], "notes_on_the_results": {"notes": ["the sheet is polar, so its ionisation energy and affinity are those of the side that faces the contact; on the free sheet's far side the vacuum level differs from that side's by +0.71 eV, in r²SCAN"]}, "run_times": ["starting structure from the learned potential PET-MAD, 2 runs (185 to 213 atoms): 115 to 125 s each on 16 vCPUs (AMD EPYC).", "r²SCAN+rVV10 relaxation in our DFT code, 2 runs (185 to 213 atoms): 582 to 1,910 s each on 60 vCPUs (AMD EPYC, Intel Xeon).", "r²SCAN+rVV10 single point in our DFT code, 2 runs (185 to 213 atoms): 346 to 351 s each on 60 vCPUs (AMD EPYC, Intel Xeon).", "r²SCAN+rVV10 single points on the whole and its two parts in our DFT code, 2 runs (185 to 213 atoms): 302 to 401 s each on 60 vCPUs (AMD EPYC)."]}